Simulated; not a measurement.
{"formula": "Sr2MgSi2O7", "space_group": "P-42_1m", "property": "Seebeck coefficient against doping and temperature", "of": {"carriers": "holes"}, "method": {"name": "Boltzmann equation at a constant relaxation time, on HSE06's bands with spin–orbit coupling, as our own script fitted them to its levels and r²SCAN's", "program": "The DFT code and BoltzTraP2 26.3.1", "known_error": "In our only tests with gaps over 1 eV in r²SCAN, on three oxides and TiCoSb, whose gaps reach 2.2 eV, it fell short of all 14 measured coefficients, typically by a third. Our checks add no k-points between the lines that a note describes, so a value can occasionally be off by several times what they show, above all where many bands cross near an edge, as in a supercell."}, "notes": ["Each mass is that of one parabolic band with as many holes and the same conductivity or Seebeck coefficient.", "The values without an axis are for grains of all orientations side by side.", "While one sign of carrier conducts, the coefficient depends on how the relaxation time changes with energy, and not on its length. The second set of values has scattering in proportion to the density of states, which in doped crystals missed measurements by more, nearly always falling short, and sometimes had the wrong sign.", "Doping only moves the Fermi level in the static crystal's bands, which is crude at 10²¹ per cm³. Phonon drag and polarons are left out, and whether the crystal can be so doped or so heated isn't calculated.", "The remaining notes are on the crystal's structure and ground state.", "The gap in r²SCAN is typically 20 to 30% too narrow, by our tests."], "caution": "Some of these results are doubtful; see the notes after them.", "values": {"net_doping_per_cm3": [1e+18, 1e+19, 1e+20, 1e+21], "seebeck_coefficient_microvolt_per_K": {"300 K": [759, 561, 363, 170], "600 K": [819, 620, 422, 224], "900 K": [850, 652, 454, 255]}, "seebeck_coefficient_with_scattering_by_density_of_states_microvolt_per_K": {"300 K": [719, 521, 325, 148], "600 K": [794, 595, 397, 201], "900 K": [826, 628, 429, 231]}, "seebeck_coefficient_by_axis_microvolt_per_K": {"a": {"300 K": [749, 551, 354, 161], "600 K": [826, 627, 429, 235], "900 K": [870, 671, 473, 276]}, "c": {"300 K": [761, 562, 365, 172], "600 K": [818, 619, 421, 222], "900 K": [847, 649, 450, 251]}}, "conductivity_over_relaxation_time_1e18_per_ohm_m_s": {"300 K": [0.0068, 0.068, 0.67, 6.5], "600 K": [0.0056, 0.055, 0.55, 5.3], "900 K": [0.0044, 0.044, 0.44, 4.2]}, "conductivity_over_relaxation_time_by_axis_1e18_per_ohm_m_s": {"a": {"300 K": [0.0014, 0.014, 0.14, 1.3], "600 K": [0.0011, 0.011, 0.11, 1.1], "900 K": [0.00096, 0.0096, 0.095, 0.93]}, "c": {"300 K": [0.018, 0.18, 1.7, 17], "600 K": [0.014, 0.14, 1.4, 14], "900 K": [0.011, 0.11, 1.1, 11]}}, "fermi_level_below_the_valence_band_top_eV": {"300 K": [-0.17, -0.11, -0.04, 0.03], "600 K": [-0.39, -0.27, -0.15, -0.02], "900 K": [-0.62, -0.45, -0.27, -0.08]}, "conductivity_mass_in_electron_masses": {"300 K": [4.2, 4.2, 4.2, 4.4], "600 K": [5.1, 5.1, 5.1, 5.3], "900 K": [6.4, 6.4, 6.4, 6.6]}, "seebeck_mass_in_electron_masses": {"300 K": [7.8, 7.8, 7.8, 7.4], "600 K": [6.2, 6.2, 6.2, 5.9], "900 K": [5.3, 5.3, 5.3, 5.1]}, "highest_power_factor_over_relaxation_time_1e10_W_per_m_K2_s": {"300 K": 19, "600 K": 27, "900 K": 28}, "doping_at_that_power_factor_per_cm3": {"300 K": 1e+21, "600 K": 1e+21, "900 K": 1e+21}, "seebeck_coefficient_at_that_power_factor_microvolt_per_K": {"300 K": 170, "600 K": 224, "900 K": 255}, "gap_of_these_bands_eV": 6.32}, "structure": {"cell": {"a": 8.013, "c": 5.163}, "sites": [["Sr", "4e", 0.1653, 0.6653, 0.492], ["Mg", "2a", 0, 0, 0], ["Si", "4e", 0.3613, 0.8613, 0.0561], ["O", "2c", 0, 0.5, 0.8369], ["O", "4e", 0.3601, 0.8601, 0.7454], ["O", "8f", 0.0794, 0.1899, 0.8019]], "relaxed_in": "r²SCAN", "starting_structure": "a measured one from the Crystallography Open Database"}, "ground_state": {"method": "r²SCAN", "program": "dft", "energy_above_hull_meV_per_atom": 0, "magnetic_order": "none"}, "notes_on_the_results": {"notes": ["The bands are r²SCAN's, corrected by a fit to HSE06's own levels at 36 k-points. Near the edges the fit misses a point that is left out of it by about 1 meV, on average.", "The bands have a gap of 6.32 eV, against a gap of 5.26 eV in r²SCAN with spin–orbit coupling.", "Within 0.3 eV of their top, the valence bands have maxima at Z (one valley), at Z (one valley, shared by 2 bands, 0.03 eV lower), at A (one valley, 0.11 eV lower) and at A (one valley, shared by 2 bands, 0.26 eV lower). Valleys with a barrier of under 15 meV between them count as one. Where two bands cross, the interpolation can make the crossing look like a valley.", "The sums count the calculated bands' states within 1.2 eV of the band edges, with BoltzTraP2's limit on the Fermi function's argument (fd._FD_XMAX) set to 60. For the second set, our script finds the mean squared velocity at each energy in bins of 0.005 meV, on up to eight randomly shifted k-meshes.", "BoltzTraP2 interpolated the bands from 352 k-points that symmetry leaves distinct, and misses further points near the edges by about 1 meV. The crystal's lattice planes lie up to 8.0 Å apart, so each k-point near a band edge was put on a line of 20 across the zone, at right angles to those planes. As a check, the sums were repeated with lines of half as many, with other random shifts. That changes the given tables of Seebeck coefficients and conductivities by 4% or less, with a coefficient's size taken as at least 86 μV/K and at most 500.", "The highest power factor is sought among the dopings of 10¹⁷ to 10²¹ per cm³ that give the coefficient the carriers' own sign, and leave the Fermi level within 0.5 eV of the gap. At 300, 600 and 900 K it is still rising at one of those limits.", "The remaining notes are on the crystal's structure and ground state.", "Learned potentials relaxed some other structures of this formula and put them higher, and DFT didn't calculate them, so one may still be lower."]}, "run_times": {"this_property": ["r²SCAN+SOC single point with band energies, 8 runs (24 atoms, 24 k-points): from 24 s (bands at 6 k-points) to 12 min (bands at 91 k-points) on 16 vCPUs, summing to 28 min.", "Gaussian-process model of a hybrid's correction to the bands, 3 runs: 1 to 2 s each on 4 vCPUs (AMD EPYC), summing to 4 s.", "HSE06+SOC single point with band energies, 2 runs (24 atoms, 12 k-points, light settings): 3.3 min (bands at 12 k-points) and 3.9 min (bands at 18 k-points) on 32 vCPUs (AMD EPYC).", "BoltzTraP2, band interpolation and Boltzmann transport, 2 runs (24 atoms, 38 bands): 57 s (352 irreducible k-points) and 58 s (173 irreducible k-points) on 4 vCPUs (AMD EPYC).", "BoltzTraP2, band interpolation and search for valleys (24 atoms, 38 bands, 84 irreducible k-points): 5 s on 4 vCPUs (AMD EPYC).", "Together these used 11 vCPU-hours."]}}